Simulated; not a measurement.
{"formula": "KCN", "space_group": "Pmmn", "property": "elastic stiffness", "method": {"name": "r²SCAN, from the stresses under strains of about 1% with the atoms relaxed, at 0 K", "program": "dft", "known_error": "In our tests of r²SCAN on semiconductors and insulators without moments, the bulk modulus was typically 6% from the measured one (167 crystals), and the shear modulus 4%, mostly too high (57)."}, "notes": ["The constants are the independent ones, in Voigt's notation, with x along a and y in the plane of a and b.", "The first three moduli are a polycrystal's, as Hill's means of Reuss's and Voigt's bounds, and they give the sound speeds and the Debye temperature. The hydrostatic bulk modulus is a single crystal's, in the limit of zero pressure. The minimum conductivity is Cahill's estimate of what vibrations alone would carry in the same solid fully disordered, at high temperature, and isn't the crystal's.", "An elastically stable crystal can still have unstable vibrations.", "The remaining notes are on the crystal's structure and ground state.", "The gap in r²SCAN is typically 20 to 30% too narrow, by our tests."], "caution": "Some of these results are doubtful; see the notes after them.", "structure": {"origin_choice": 2, "cell": {"a": 4.199, "b": 6.085, "c": 5.3}, "sites": [["K", "2a", 0.25, 0.25, 0.225], ["C", "2b", 0.25, 0.75, 0.3593], ["N", "2b", 0.25, 0.75, 0.1387]], "relaxed_in": "r²SCAN", "starting_structure": "a calculated one from the Materials Cloud three-dimensional crystals database, as copied in the data set Massive Atomic Diversity"}, "values": {"bulk_modulus_GPa": 17.5, "shear_modulus_GPa": 6.1, "young_modulus_GPa": 16.4, "poisson_ratio": 0.34, "elastically_stable": true, "elastic_constants_GPa": {"C11": 27.7, "C12": 3.8, "C13": 20.2, "C22": 35.8, "C23": 5.5, "C33": 40.0, "C44": 2.9, "C55": 4.1, "C66": 4.6}, "density_g_per_cm3": 1.6, "hydrostatic_bulk_modulus_GPa": 17.0, "bulk_modulus_bounds_GPa": [17.0, 18.1], "shear_modulus_bounds_GPa": [4.9, 7.3], "universal_anisotropy_index": 2.4, "bulk_over_shear_modulus": 2.88, "young_moduli_along_x_y_z_GPa": [17.5, 35.0, 25.1], "linear_compressibilities_along_x_y_z_per_TPa": [26.9, 23.8, 8.14], "longitudinal_sound_speed_km_per_s": 4.01, "transverse_sound_speed_km_per_s": 1.95, "mean_sound_speed_km_per_s": 2.19, "debye_temperature_K": 231, "minimum_lattice_thermal_conductivity_W_per_m_K": 0.55}, "measured": ["Measured on KCN (NaCl structure, Fm-3m): Debye temperature 123 K (from elastic constants, from measured elastic constants).", "Measured on KCN (NaCl type, Fm-3m): Debye temperature 123 K (from elastic constants).", "Measured on KCN (NaCl type, Fm-3m): bulk modulus 14.3 GPa.", "Measured on KCN (cubic, Fm-3m): bulk modulus 14.3 GPa (single crystal, 298 K, derived from single-crystal elastic constants).", "Measured on KCN (cubic, Fm-3m): density 1.52 g/cm³.", "Measured on KCN (cubic, Fm-3m): density 1.553 g/cm³ (single crystal, 298 K).", "Measured on KCN (cubic, Fm-3m): density 1.55 g/cm³ (298 K)."], "ground_state": {"method": "r²SCAN", "program": "dft", "energy_above_hull_meV_per_atom": 121, "magnetic_order": "none"}, "notes_on_the_results": {"notes": ["The crystal is so anisotropic that its polycrystal's shear modulus, and what follows from that, is only a rough guide."]}, "run_times": {"this_property": ["r²SCAN relaxation in a fixed cell for the elastic constants, 7 runs (6 atoms, 144 k-points): from 6 s (3 steps) to 12 s (5 steps) on 4 vCPUs (AMD EPYC), summing to 66 s."]}}